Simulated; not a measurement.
{"formula": "Sr(NH3)2Br2", "space_group": "C2/m", "property": "band gap", "method": {"name": "HSE06, without phonons or spin–orbit coupling, but for the values that name the coupling", "program": "dft"}, "structure": {"cell": {"a": 13.46, "b": 4.52, "c": 6.128, "beta": 97.19}, "sites": [["Sr", "2a", 0, 0, 0], ["N", "4i", 0.137, 0, 0.3478], ["H", "4i", 0.2064, 0, 0.2975], ["H", "8j", 0.1342, 0.1786, 0.4483], ["Br", "4i", 0.387, 0, 0.1932]], "relaxed_in": "r²SCAN+rVV10", "starting_structure": "a calculated one from the Alexandria database"}, "values": {"band_gap_eV": 5.68, "gap_type": "direct", "valence_top_at": "Γ", "conduction_bottom_at": "Γ", "least_direct_gap_eV": 5.68, "band_gap_with_spin_orbit_eV": 5.6}, "ground_state": {"method": "r²SCAN+rVV10", "program": "dft", "energy_above_hull_meV_per_atom": 0, "band_gap_eV": 4.89, "magnetic_order": "none"}, "notes_on_the_results": {"notes": ["The gap with spin–orbit coupling is HSE06's, less the 0.08 eV that the coupling takes from the gap in r²SCAN on this structure."], "on_the_method": {"known_error": "In our tests on ten ionic halides to which it gave 4 to 6 eV, HSE06 was 1.1 to 2.6 eV narrower than the measured band gap."}}, "run_times": {"this_property": ["HSE06 single point with band energies (11 atoms, 36 k-points, bands at 4 k-points): 7 s on 16 vCPUs (AMD EPYC).", "r²SCAN single point, 2 runs (11 atoms): 3 s (50 k-points) and 6 s (216 k-points) on 4 vCPUs (AMD EPYC).", "r²SCAN single point with band energies (11 atoms, 50 k-points, bands at 108 k-points): 4 s on 16 vCPUs (AMD EPYC).", "r²SCAN single point with band energies (11 atoms, 50 k-points, bands at 11 k-points): 4 s on 4 vCPUs (AMD EPYC).", "r²SCAN+SOC single point with band energies (11 atoms, 50 k-points, with a search for the band edges over many further k-points): 7 s on 16 vCPUs (AMD EPYC).", "Together these used 5.7 vCPU-minutes.", "Of these, the runs added for a study of the band edges with spin–orbit coupling (methods run: r²SCAN, r²SCAN+SOC) used 3.8 vCPU-minutes.", "A calculation may also rest on runs that weren't added for it."]}}